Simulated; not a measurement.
{"formula": "ZrNiSn", "space_group": "F-43m", "property": "the elastic constants, and the bulk, shear and Young's moduli", "method": {"name": "small strains, starting from the crystal as relaxed in revPBE+D3", "program": "our DFT code", "run_in": "revPBE+D3", "as_run": ["Our DFT code strained the relaxed crystal, in revPBE+D3."], "in_general": "The cell is strained slightly along each independent direction, its atoms are relaxed, and the elastic constants are read from the stresses, in the ground state's own method and magnetic order. The moduli are Hill's means for a dense polycrystal at 0 K. They say how a perfect crystal gives at first, and nothing of when it yields or breaks. Our DFT code, VASP or ABINIT gives the forces and stresses, and our own scripts fit the constants to them. Outside our DFT code they also relax the atoms, and they correct VASP's stress for its cutoff."}, "notes": ["Our DFT code strained the relaxed crystal, in revPBE+D3."], "structure": {"cell": {"a": 6.059}, "sites": [["Zr", "4a", 0, 0, 0], ["Ni", "4c", 0.25, 0.25, 0.25], ["Sn", "4b", 0.5, 0.5, 0.5]], "relaxed_in": "revPBE+D3", "starting_structure": "a calculated one from the Materials Project"}, "values": {"bulk_modulus_in_GPa": 134, "shear_modulus_in_GPa": 82, "Young's_modulus_in_GPa": 204}, "notes_on_the_results": {"notes": ["Elastic constants in GPa (atoms relaxed under strains of about 1%): C₁₁ = 261, C₁₂ = 70.7, C₄₄ = 73.9.", "A polycrystal, by Hill's mean: bulk modulus 134 GPa, shear modulus 81.8 GPa, Young's modulus 204 GPa, Poisson's ratio 0.25."]}, "run_times": {"this_calculation": ["Our DFT code, revPBE+D3 relaxation in a fixed cell for the elastic constants, 2 runs (3 atoms, 1,024 k-points, 5 steps): 40 to 43 s each on 4 vCPUs (AMD EPYC)."]}}